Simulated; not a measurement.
{"film": "amorphous LaAlO₃", "guest": "Os", "method": "Plane-wave PAW DFT in our DFT code, at Γ, in fixed periodic cells with one added atom of the guest. Many starts were proposed by a learned potential, and r²SCAN found every structure here, with a cutoff of 330 eV, coarse grids and a held total spin. Energies are single points at those structures, with a free spin and the program's search for lower electronic states, in r²SCAN, r²SCAN+rVV10 and PBEsol at 570 eV, and in HSE06 and DD-PBE0 at 510 eV. (The cutoffs are smooth, and the program's warnings quote their upper ends, 10% higher.) Another method may prefer another site, spin or path than r²SCAN's. DD-PBE0 is PBE0 with 1/ε∞ of exact exchange, here 0.29. A full shell with a wide gap was tested for a magnetic state only in r²SCAN. There is no spin–orbit coupling, and no thermal or zero-point term. A cell's highest filled and lowest empty Kohn–Sham levels are given where they lie at the guest, shifted for its images, which can put them outside the gap.", "cells": "The film is modelled by 6 periodic cells, with no surface, which were chosen from 8 for a low energy and a wide gap. First the learned potential PET-MAD-S 1.6 quenched them from the melt at a median rate of about 60 K/ps, with springs to keep hot anions from pairing. r²SCAN, in an earlier build of our DFT code, then aged each by keeping whichever of over 100 local disturbances lowered it, and r²SCAN+rVV10 relaxed it to zero stress. This record uses 2 of them.", "check_against_measurements": "We found no measured energy of solution or charge level to check these against. Ten ions' bonds in silica, two silicate glasses and As₂Se₃ were a mean of 3.7% from those in X-ray absorption, and mostly too long, which missed our mark of 3%. The measured ions have compensating charges nearby, which these lack, and six are in a glass of another composition.", "known_errors": "Cells scatter by a median 0.14 eV, and in 10 trials another seed's first search moved the stablest energy by a mean of 0.15 eV (each about 6% of a typical one), and at worst by 0.65 eV. In cells four times as large, 9 energies at charge +1 moved by a mean of 0.02 eV (about 1%), 16 at +2 by 0.10 eV (2%), and 10 at higher charges by 0.25 eV (5%), and at worst by 0.53 eV. About a tenth of charged sites have a potential that is centred away from the guest, and can be further off. VASP's r²SCAN, at the same structures, differed from 21 energies of solution by a mean of 0.04 eV (1.5%). A search twice as hard found a site over 0.1 eV lower for 16 of 81 charges, and ended that much higher for 3. Real films have rarer and deeper sites, and other defects, than a few small cells do, and their density may differ.", "film_alone": {"atoms_in_a_cell": {"Al": 21, "La": 21, "O": 63}, "density_g_per_cm3": 4.99, "r²SCAN_permittivity_at_Γ_as_a_median_of_three_cells": {"static": 16.14, "optical": 3.48}, "gap_at_Γ_eV": {"r²SCAN": 4.15, "r²SCAN+rVV10": 4.06, "PBEsol": 3.61, "HSE06": 5.2, "DD-PBE0": 6.3}}, "definitions": "An energy of solution is that of moving one atom from its own crystal (hcp Os, relaxed in each semilocal method on a dense mesh), or from the vacuum, to the lowest site found in a cell. Any electrons go to or from the middle of that method's gap. A real contact sets another Fermi level, and each eV higher adds the charge × 1 eV, so a negative energy needn't mean that the metal dissolves. A charge is the whole cell's, and needn't be the guest's oxidation state. Its images are corrected by Kumagai and Oba's scheme. Charges from −1 to +4 were tried. A learned potential relaxed over 100 starts in a cell, in its voids and its bonds, and at each charge r²SCAN relaxed the lowest few and some others. In cell 1 r²SCAN also started from low sites found there for Au, Ti and W. In cell 2 r²SCAN also started from low sites found there for Re, Fe and Mg. The guest replaces no atom, so a slow reaction with the film could end lower. A charge has values only if r²SCAN leaves no loose electron, hole or spin in the film in at least half of the cells, though the film's own bonds may take up or give a pair of electrons. A level under 0 or over the gap lies in a band. Two of the film's atoms count as bonded up to 0.33 Å over their covalent radii's sum, unless both are Si, Ge, B or P and they share two or more N, O or C neighbours. A bond is listed as broken or made only if their distance also changes by over 0.5 Å, and a metal's contacts with metals, Si or Ge aren't listed.", "stablest_charge_at_mid-gap": {"r²SCAN": "+2", "r²SCAN+rVV10": "+2", "PBEsol": "+2", "HSE06": "+2", "DD-PBE0": "+2"}, "its_mean_energy_of_solution_eV": {"from_its_crystal": {"r²SCAN": 3.42, "r²SCAN+rVV10": 3.29, "PBEsol": 3.81}, "from_the_free_atom": {"r²SCAN": -4.66, "r²SCAN+rVV10": -5.28, "PBEsol": -5.65, "HSE06": -4.4, "DD-PBE0": -4.51}}, "references'_moments_μB": {"the_free_atom": 4.0}, "mean_charge_levels_over_the_valence_edge_eV": {"r²SCAN": {"+4/+3": 1.15, "+3/+2": 1.77, "+2/+1": 2.46, "+1/0": 2.85, "0/−1": 3.19}, "r²SCAN+rVV10": {"+4/+3": 1.12, "+3/+2": 1.77, "+2/+1": 2.45, "+1/0": 2.83, "0/−1": 3.18}, "PBEsol": {"+4/+3": 1.43, "+3/+2": 1.44, "+2/+1": 2.04, "+1/0": 2.52, "0/−1": 2.73}, "HSE06": {"+4/+3": 1.96, "+3/+2": 2.42, "+2/+1": 3.21, "+1/0": 3.63, "0/−1": 3.93}, "DD-PBE0": {"+4/+3": 2.5, "+3/+2": 3.06, "+2/+1": 3.86, "+1/0": 4.28, "0/−1": 4.6}}, "methods_agree_on": {"the_stablest_charge": true, "the_sign_from_its_crystal": true, "the_sign_from_the_free_atom": true}, "by_charge": {"−1": {"mean_from_its_crystal_eV": {"r²SCAN": 5.69, "r²SCAN+rVV10": 5.65, "PBEsol": 5.69}, "mean_from_the_free_atom_eV": {"r²SCAN": -2.4, "r²SCAN+rVV10": -2.91, "PBEsol": -3.78, "HSE06": -1.44, "DD-PBE0": -1.22}, "r²SCAN_lowest_sites": {"cell 1": {"from_its_crystal_eV": 6.11, "charge_correction_in_that_eV": 0.13, "film's_bonds_changed": {"broken": {"La–O": 1}, "made": {"La–O": 1}}, "neighbours_Å": "O 1.98, O 2.06, Al 2.48, La 2.85", "guest's_Bader_charge_e": -0.72, "cell's_moment_μB": 1.0, "guest's_Hirshfeld_moment_μB": 0.8, "highest_filled_level": {"over_the_film's_valence_edge_eV": 2.1, "share_on_the_guest": 0.6}, "lowest_empty_level": {"over_the_film's_valence_edge_eV": 3.42, "share_on_the_guest": 0.63}, "atoms_within_3.6_Å_of_the_guest_xyz": "O -1.48 0.13 -1.31; O 1.62 -0.08 1.27; Al 0.45 1.03 2.22; Al 2.07 -1.45 0.16; La -1.92 2.11 0.12; Al -2.55 -1.24 -1.06; O 1.76 -2.13 -1.46; La 2.73 1.67 -0.15; O -1.22 1.70 2.51; La 0.00 1.15 -3.06; O 2.27 1.02 -2.23; O -3.26 -1.04 0.58; Al 2.60 -0.75 -2.33; O 3.48 -0.64 -0.55"}, "cell 2": {"from_its_crystal_eV": 5.27, "charge_correction_in_that_eV": 0.1, "film's_bonds_changed": {"broken": {"La–O": 1}, "made": {"La–O": 1}}, "neighbours_Å": "O 1.99, O 2.10, La 2.95, La 3.44", "guest's_Bader_charge_e": -0.54, "cell's_moment_μB": 1.0, "guest's_Hirshfeld_moment_μB": 0.84, "highest_filled_level": {"over_the_film's_valence_edge_eV": 2.82, "share_on_the_guest": 0.63}, "lowest_empty_level": {"over_the_film's_valence_edge_eV": 3.84, "share_on_the_guest": 0.6}, "atoms_within_3.6_Å_of_the_guest_xyz": "O -1.61 -0.63 -0.99; O 1.84 0.81 0.60; Al -0.53 -1.16 -2.36; Al 2.36 -0.79 1.18; La 1.94 1.07 -1.95; La 0.49 2.91 0.96; O 1.34 -1.68 2.35; O -2.86 1.10 0.91; La -2.40 1.75 -1.28; O -0.53 1.74 2.68; Al -2.00 0.86 2.41; O -0.07 -2.83 -1.89; La 0.46 -3.33 0.73; O -0.28 1.75 -2.95; O 2.91 -2.11 0.13"}}}, "0": {"mean_from_its_crystal_eV": {"r²SCAN": 4.58, "r²SCAN+rVV10": 4.51, "PBEsol": 4.77}, "mean_from_the_free_atom_eV": {"r²SCAN": -3.51, "r²SCAN+rVV10": -4.06, "PBEsol": -4.7, "HSE06": -2.77, "DD-PBE0": -2.66}, "r²SCAN_lowest_sites": {"cell 1": {"from_its_crystal_eV": 4.9, "film's_bonds_changed": {"broken": {"Al–O": 2, "La–O": 12}, "made": {"Al–O": 1, "La–O": 14}}, "neighbours_Å": "O 2.12, O 2.13, O 2.15, O 2.23", "guest's_Bader_charge_e": 0.26, "cell's_moment_μB": 0, "highest_filled_level": {"over_the_film's_valence_edge_eV": 2.74, "share_on_the_guest": 0.67}, "atoms_within_3.6_Å_of_the_guest_xyz": "O 0.52 -0.82 1.89; O -0.55 1.56 1.35; O -0.02 -1.82 -1.14; O -0.30 0.73 -2.08; La -1.57 2.38 -0.53; La 1.63 2.02 1.67; O -2.97 -1.00 -0.06; La -1.69 -1.46 2.30; Al 2.10 -1.53 2.01; La -2.12 -0.86 -2.41; Al 1.03 1.73 -2.64; O 1.55 2.73 -1.30; Al -0.88 -3.29 -0.71"}, "cell 2": {"from_its_crystal_eV": 4.26, "film's_bonds_changed": {"broken": {"La–O": 1}, "made": {"La–O": 1}}, "neighbours_Å": "O 1.93, O 1.97, La 3.52", "guest's_Bader_charge_e": -0.09, "cell's_moment_μB": 2.0, "guest's_Hirshfeld_moment_μB": 1.53, "highest_filled_level": {"over_the_film's_valence_edge_eV": 1.78, "share_on_the_guest": 0.75}, "lowest_empty_level": {"over_the_film's_valence_edge_eV": 3.47, "share_on_the_guest": 0.61}, "atoms_within_3.6_Å_of_the_guest_xyz": "O -1.56 -0.56 -0.98; O 1.75 0.71 0.58; Al -0.53 -1.10 -2.40; Al 2.44 -0.80 1.26; La 1.97 1.15 -1.99; O 1.35 -1.64 2.37; O -2.84 1.17 0.90; Al -1.99 0.95 2.40; O -0.53 1.86 2.63; La 0.46 3.12 0.98; La -2.43 1.85 -1.29; O -0.07 -2.75 -1.91; O -0.28 1.82 -2.93; La 0.49 -3.39 0.82; O 2.86 -2.10 0.14; La -3.15 -1.62 0.59; O 0.92 -0.73 -3.39"}}}, "+1": {"mean_from_its_crystal_eV": {"r²SCAN": 3.81, "r²SCAN+rVV10": 3.71, "PBEsol": 4.05}, "mean_from_the_free_atom_eV": {"r²SCAN": -4.28, "r²SCAN+rVV10": -4.86, "PBEsol": -5.42, "HSE06": -3.8, "DD-PBE0": -3.8}, "r²SCAN_lowest_sites": {"cell 1": {"from_its_crystal_eV": 3.89, "charge_correction_in_that_eV": 0.02, "film's_bonds_changed": {"broken": {"Al–O": 2, "La–O": 12}, "made": {"Al–O": 1, "La–O": 13}}, "neighbours_Å": "O 2.05, O 2.07, O 2.11, O 2.17", "guest's_Bader_charge_e": 0.65, "cell's_moment_μB": 1.0, "guest's_Hirshfeld_moment_μB": 0.82, "highest_filled_level": {"over_the_film's_valence_edge_eV": 2.26, "share_on_the_guest": 0.63}, "lowest_empty_level": {"over_the_film's_valence_edge_eV": 3.32, "share_on_the_guest": 0.65}, "atoms_within_3.6_Å_of_the_guest_xyz": "O -0.02 -1.78 -1.02; O -0.40 1.62 1.22; O 0.48 -0.84 1.87; O -0.32 0.74 -2.02; La -1.70 2.43 -0.49; O -2.97 -1.02 -0.07; La -1.71 -1.50 2.37; Al 2.08 -1.50 2.05; Al 1.02 1.72 -2.61; La 1.72 2.13 1.83; La -2.13 -0.85 -2.40; O 1.54 2.70 -1.25; Al -0.87 -3.28 -0.65"}, "cell 2": {"from_its_crystal_eV": 3.72, "charge_correction_in_that_eV": 0.09, "film's_bonds_changed": {"broken": {"La–O": 3}, "made": {"La–O": 3}}, "neighbours_Å": "O 1.95, O 2.04, O 2.13, O 2.13, La 2.76", "guest's_Bader_charge_e": 0.6, "cell's_moment_μB": 1.0, "guest's_Hirshfeld_moment_μB": 0.78, "highest_filled_level": {"over_the_film's_valence_edge_eV": 2.02, "share_on_the_guest": 0.57}, "lowest_empty_level": {"over_the_film's_valence_edge_eV": 3.33, "share_on_the_guest": 0.62}, "atoms_within_3.6_Å_of_the_guest_xyz": "O -0.14 -0.77 -1.78; O 2.04 0.04 -0.13; O -0.18 1.01 1.87; O -2.13 -0.03 0.14; Al -1.71 0.14 1.86; La 0.76 2.64 0.29; La -2.00 1.16 -1.98; Al 2.65 -1.44 0.62; O 1.55 -2.27 1.73; La 2.19 0.49 -2.52; O -0.93 3.19 -1.17"}}}, "+2": {"mean_from_its_crystal_eV": {"r²SCAN": 3.42, "r²SCAN+rVV10": 3.29, "PBEsol": 3.81}, "mean_from_the_free_atom_eV": {"r²SCAN": -4.66, "r²SCAN+rVV10": -5.28, "PBEsol": -5.65, "HSE06": -4.4, "DD-PBE0": -4.51}, "r²SCAN_lowest_sites": {"cell 1": {"from_its_crystal_eV": 3.38, "charge_correction_in_that_eV": 0.25, "film's_bonds_changed": {"broken": {"Al–O": 2, "La–O": 14}, "made": {"Al–O": 1, "La–O": 13}}, "neighbours_Å": "O 1.97, O 1.98, O 2.03, O 2.15", "guest's_Bader_charge_e": 1.05, "cell's_moment_μB": 2.0, "guest's_Hirshfeld_moment_μB": 1.51, "highest_filled_level": {"over_the_film's_valence_edge_eV": 1.56, "share_on_the_guest": 0.69}, "lowest_empty_level": {"over_the_film's_valence_edge_eV": 2.82, "share_on_the_guest": 0.59}, "atoms_within_3.6_Å_of_the_guest_xyz": "O -0.05 -1.68 -1.02; O -0.38 1.65 1.03; O 0.42 -0.80 1.82; O -0.37 0.86 -1.93; O -3.00 -0.86 -0.15; Al 2.06 -1.38 2.03; La -1.86 2.61 -0.51; La -1.80 -1.39 2.38; Al 0.95 1.84 -2.59; Al -0.95 -3.17 -0.68; La -2.22 -0.72 -2.48; La 1.71 2.37 1.77; O 1.49 2.84 -1.26; O 2.67 -2.30 0.70"}, "cell 2": {"from_its_crystal_eV": 3.46, "charge_correction_in_that_eV": 0.37, "film's_bonds_changed": {"broken": {"La–O": 4}, "made": {"La–O": 4}}, "neighbours_Å": "O 1.88, O 2.00, O 2.02, O 2.11, La 2.96", "guest's_Bader_charge_e": 0.99, "cell's_moment_μB": 2.0, "guest's_Hirshfeld_moment_μB": 1.44, "highest_filled_level": {"over_the_film's_valence_edge_eV": 1.41, "share_on_the_guest": 0.65}, "lowest_empty_level": {"over_the_film's_valence_edge_eV": 2.72, "share_on_the_guest": 0.58}, "atoms_within_3.6_Å_of_the_guest_xyz": "O -0.10 -0.56 -1.79; O -0.12 0.89 1.79; O 2.01 0.20 -0.14; O -2.10 -0.02 0.19; Al -1.78 0.29 1.91; La 0.72 2.85 0.37; Al 2.63 -1.26 0.66; O 1.52 -2.07 1.78; La -2.12 1.32 -1.90; La 2.23 0.68 -2.52; Al -0.13 -1.59 -3.18; O -0.97 3.27 -1.06"}}}, "+3": {"mean_from_its_crystal_eV": {"r²SCAN": 3.73, "r²SCAN+rVV10": 3.55, "PBEsol": 4.17}, "mean_from_the_free_atom_eV": {"r²SCAN": -4.36, "r²SCAN+rVV10": -5.02, "PBEsol": -5.29, "HSE06": -4.22, "DD-PBE0": -4.42}, "r²SCAN_lowest_sites": {"cell 1": {"from_its_crystal_eV": 3.75, "charge_correction_in_that_eV": 0.73, "film's_bonds_changed": {"broken": {"Al–O": 2, "La–O": 14}, "made": {"Al–O": 1, "La–O": 12}}, "neighbours_Å": "O 1.92, O 1.95, O 1.96, O 2.03", "guest's_Bader_charge_e": 1.49, "cell's_moment_μB": 3.0, "guest's_Hirshfeld_moment_μB": 2.17, "highest_filled_level": {"over_the_film's_valence_edge_eV": 0.17, "share_on_the_guest": 0.5}, "lowest_empty_level": {"over_the_film's_valence_edge_eV": 1.81, "share_on_the_guest": 0.67}, "atoms_within_3.6_Å_of_the_guest_xyz": "O 0.39 -0.82 1.70; O -0.43 1.63 0.98; O -0.06 -1.68 -1.00; O -0.40 0.86 -1.80; O -2.98 -0.77 -0.15; Al 2.04 -1.38 2.05; Al 0.88 1.87 -2.55; Al -1.01 -3.15 -0.64; La -1.97 2.70 -0.47; O 1.43 2.86 -1.21; La -1.88 -1.39 2.50; La 1.65 2.44 1.82; La -2.31 -0.71 -2.49; O 2.65 -2.27 0.71; O 2.98 0.12 2.00"}, "cell 2": {"from_its_crystal_eV": 3.7, "charge_correction_in_that_eV": 0.82, "film's_bonds_changed": {"broken": {"Al–O": 2, "La–O": 9}, "made": {"Al–O": 3, "La–O": 12}}, "neighbours_Å": "O 1.90, O 1.94, O 1.95, O 2.00", "guest's_Bader_charge_e": 1.44, "cell's_moment_μB": 3.0, "guest's_Hirshfeld_moment_μB": 2.14, "highest_filled_level": {"over_the_film's_valence_edge_eV": 0.21, "share_on_the_guest": 0.5}, "lowest_empty_level": {"over_the_film's_valence_edge_eV": 2.01, "share_on_the_guest": 0.65}, "atoms_within_3.6_Å_of_the_guest_xyz": "O -0.81 1.40 0.98; O -0.97 -1.35 1.01; O 1.07 1.13 -1.17; O 0.76 -1.49 -1.10; Al 1.80 -0.33 -1.93; Al 0.18 -2.34 1.94; La -1.52 -2.69 -1.20; O -3.25 -0.34 -0.72; La -2.28 0.03 2.68"}}}, "+4": {"mean_from_its_crystal_eV": {"r²SCAN": 4.66, "r²SCAN+rVV10": 4.46, "PBEsol": 4.55}, "mean_from_the_free_atom_eV": {"r²SCAN": -3.43, "r²SCAN+rVV10": -4.11, "PBEsol": -4.92, "HSE06": -3.59, "DD-PBE0": -3.77}, "r²SCAN_lowest_sites": {"cell 1": {"from_its_crystal_eV": 4.85, "charge_correction_in_that_eV": 1.46, "film's_bonds_changed": {"broken": {"La–O": 7}, "made": {"La–O": 6}}, "neighbours_Å": "O 1.96, O 1.97, O 1.99, O 2.10, O 2.16, O 2.17", "guest's_Bader_charge_e": 1.95, "cell's_moment_μB": 2.0, "guest's_Hirshfeld_moment_μB": 1.39, "highest_filled_level": {"over_the_film's_valence_edge_eV": 0.74, "share_on_the_guest": 0.54}, "lowest_empty_level": {"over_the_film's_valence_edge_eV": 1.9, "share_on_the_guest": 0.6}, "atoms_within_3.6_Å_of_the_guest_xyz": "O 0.77 -0.01 -1.80; O -0.15 -1.87 0.60; O 1.85 0.26 0.68; O -0.89 0.24 1.88; O -1.94 -0.53 -0.80; O 0.10 2.16 -0.18; La -2.34 1.79 -0.77; La 2.18 -1.99 1.63; La 3.03 0.74 -1.52; La -2.57 -1.67 1.67; Al -0.27 3.35 1.10; Al -2.07 1.45 2.48; Al -2.39 -1.50 -2.21; O 1.85 -2.88 -1.11"}, "cell 2": {"from_its_crystal_eV": 4.47, "charge_correction_in_that_eV": 1.46, "film's_bonds_changed": {"broken": {"Al–O": 1, "La–O": 18}, "made": {"Al–O": 1, "La–O": 11}}, "neighbours_Å": "O 1.92, O 1.92, O 1.93, O 1.98, O 2.11", "guest's_Bader_charge_e": 1.81, "cell's_moment_μB": 2.0, "guest's_Hirshfeld_moment_μB": 1.36, "highest_filled_level": {"over_the_film's_valence_edge_eV": 0.82, "share_on_the_guest": 0.56}, "lowest_empty_level": {"over_the_film's_valence_edge_eV": 1.91, "share_on_the_guest": 0.59}, "atoms_within_3.6_Å_of_the_guest_xyz": "O -0.80 -1.73 -0.23; O 0.15 0.72 1.78; O 1.90 0.29 -0.13; O -0.11 0.26 -1.96; O -2.05 0.42 0.25; Al -1.62 0.89 1.90; Al 2.70 -1.03 0.73; O 1.66 -1.82 1.88; Al -0.06 -0.90 -3.28; La -2.37 1.56 -1.88; La 2.37 1.18 -2.30"}}}}, "run_times": ["the guest's starting places, by geometry alone, 2 runs: 6 s each on 4 vCPUs (AMD EPYC 9755).", "relaxations with a learned potential, and not DFT, 24 runs (106 atoms): 6 to 15 s each on one shared H100.", "relaxations at each charge, in r²SCAN at the searches' cutoff, in our DFT code, 2 runs (106 atoms): 431 to 459 s each on one H100.", "relaxations at each charge, in r²SCAN at the searches' cutoff, in our DFT code, 13 runs (106 atoms): 705 to 3,903 s each on 4 vCPUs (AMD EPYC 9755).", "single points in r²SCAN, then r²SCAN+rVV10, then PBEsol, with the search for lower states, in our DFT code, 14 runs (105 to 106 atoms): 85 to 598 s each on 8 vCPUs (AMD EPYC, AMD EPYC 9755, Intel Xeon).", "single points in HSE06, then DD-PBE0, with the search for lower states, in our DFT code, 2 runs (105 atoms): 16 to 19 s each on one H200.", "relaxations of the film with the guest taken out, in r²SCAN at the searches' cutoff, in our DFT code, 3 runs (105 atoms): 517 to 1,324 s each on 4 vCPUs (AMD EPYC 9755).", "single points in r²SCAN, with the search for lower states, in our DFT code, 3 runs (105 atoms): 188 to 318 s each on 8 vCPUs (AMD EPYC 9755).", "single points in HSE06, then DD-PBE0, with the search for lower states, in our DFT code, 12 runs (106 atoms): 33 to 59 s each on one H100.", "the free atom in r²SCAN, in our DFT code (1 atoms): 30 s on 8 vCPUs (AMD EPYC).", "the free atom in r²SCAN+rVV10, in our DFT code (1 atoms): 38 s on 8 vCPUs (AMD EPYC).", "the free atom in PBEsol, in our DFT code (1 atoms): 22 s on 8 vCPUs (AMD EPYC).", "the free atom in HSE06, in our DFT code (1 atoms): 49 s on 8 vCPUs (AMD EPYC).", "the free atom in DD-PBE0, in our DFT code (1 atoms): 102 s on 8 vCPUs (AMD EPYC 9755).", "the guest's own crystal, relaxed in r²SCAN, in our DFT code (2 atoms): 19 s on 8 vCPUs (AMD EPYC).", "the guest's own crystal, relaxed in r²SCAN+rVV10, in our DFT code (2 atoms): 22 s on 8 vCPUs (AMD EPYC).", "the guest's own crystal, relaxed in PBEsol, in our DFT code (2 atoms): 13 s on 8 vCPUs (AMD EPYC)."]}